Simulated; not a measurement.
{"formula": "LuNi", "space_group": "Pnma", "property": "relaxed structure and ground state", "method": {"name": "PBE", "program": "VASP 6.6.1", "in_general": "The crystal is relaxed with density functional theory in VASP, a plane-wave PAW code, using PBE, a GGA functional, with spin. DFT starts from a learned potential's guess (PET-MAD or PET-OMat) where that lies near the starting structure, and from the starting structure too where the guess goes far. A few collinear magnetic orders are tried wherever a moment survives, and the relaxation keeps the starting symmetry unless such an order lowers it. All this is at 0 K, for perfectly ordered crystals, without zero-point energy, spin–orbit coupling, a Hubbard U or long-range dispersion forces. VASP gives the energies, forces and stresses, and our own optimiser moves the atoms and the cell, with the stress corrected for the finite cutoff."}, "structure": {"cell": {"a": 6.971, "b": 4.066, "c": 5.353}, "sites": [["Lu", "4c", 0.1794, 0.25, 0.131], ["Ni", "4c", 0.0368, 0.25, 0.6264]], "relaxed_in": "PBE", "starting_structure": "a calculated one from the Materials Project", "before_relaxation": {"space_group": "Pnma", "cell": {"a": 6.887, "b": 4.015, "c": 5.297}, "sites": [["Lu", "4c", 0.1798, 0.25, 0.1321], ["Ni", "4c", 0.0355, 0.25, 0.626]]}}, "values": {"volume_Å3_per_atom": 18.97, "density_g_per_cm3": 10.23, "formation_energy_eV_per_atom": -0.488, "band_gap_eV": 0.0, "magnetic_order": "none"}, "notes_on_the_results": {"notes": ["Relaxed LuNi: space group Pnma, 8 atoms in the primitive cell, 18.97 Å³ per atom, 10.23 g/cm³", "Neighbours: Lu has 7 Ni at 2.83 to 2.88 Å and 6 Lu (4 at 3.50 and 2 at 3.52 Å). Ni has 2 Ni at 2.50 Å (109° apart) and 7 Lu at 2.83 to 2.88 Å.", "Formation energy: −0.488 eV per atom, from hcp Lu (space group P6_3/mmc) and ferromagnetic fcc Ni (space group Fm-3m).", "Magnetism: no moments. No lower state came from starting with parallel spins.", "Band gap (PBE): none, so it is a metal. The density of states at the Fermi level, averaged over about 0.1 eV, is 0.63 per eV per atom."]}, "run_times": {"this_calculation": ["VASP, PBE single point, 4 runs (8 atoms): from 63 s (160 k-points, light settings) to 3.2 min (160 k-points, spin-polarised, light settings) on 16 vCPUs (AMD EPYC), summing to 8.9 min.", "The learned potential PET-OMat, finite-difference Hessian to precondition DFT's relaxation (8 atoms): 7 s on 4 vCPUs (Intel Xeon).", "VASP, PBE relaxation (8 atoms, 120 k-points, 4 steps): 3.0 min on 16 vCPUs (AMD EPYC).", "VASP, PBE single point with band energies (8 atoms, 280 k-points, bands at 170 k-points): 5.4 min on 16 vCPUs (AMD EPYC).", "Together these used 4.6 vCPU-hours."]}}